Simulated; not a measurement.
{"material": "amorphous SiO₂/largely crystalline HfO₂ with an oxide layer of 75% Ac and 25% Gd", "family": "dipole layers between amorphous silica and largely crystalline hafnia", "design": {"dopant": "Gd", "codopant": "Ac", "share": 75}, "added_cations_1e14_per_cm2": {"Ac": 5.44, "Gd": 1.81}, "method": "Learned potentials made this structure. NEP89 quenched the two films, and PET-MAD relaxed them, and then, with every mass set to 25 u, melted the middle of the stack at 5000 K, held it at 3200 K for 4.5 ps, cooled it to 1400 K in 9 ps and then to 100 K, and relaxed it. r²SCAN in VASP at 420 eV (PAW, Γ point, dipole correction) then relaxed it for up to 12 steps, towards 0.12 eV/Å. Atoms tagged 0 stayed where the potentials put them, and those tagged 2 moved as one body. A threshold shift is the vacuum step of a blank, which is the same stack with a layer of HfO₂, less this stack's. The learned potential is poor for open 4f shells, so it melted Y in place of Gd, and only the DFT relaxation tells the two apart. There Gd is trivalent, with its 4f electrons held in the core, so their levels are left out of the gap. Our DFT code has no PAW file of Eu, Gd or Yb with 4f in the core, so VASP calculated these cells. The undoped ones are our DFT code's.", "check_against_measurements": "This method missed its check: for six elements, differences between mean shifts were 0.32 V off, where 0.25 was allowed and predicting no change gives 0.44. That supports a large change's direction, and not its size. The other quantities are unchecked. No measured shift was compared for Ac. Measured with Gd alone, in other stacks: about −0.35 V from a cap of unknown dose, though +0.11 V without the gate's silicon overlayer (Caraveo-Frescas et al., Applied Physics Letters, 2012).", "limits": "There is no silicon channel, gate metal or fixed charge, and the layer was put at the interface by hand. The potentials have no explicit long-range electrostatics. PET-MAD's energies favour large dipoles more than r²SCAN's do, so it probably exaggerates differences between layers. The slab's free faces can set its gap. The melt's height is fixed by an assumed volume for each oxide, which the added thickness mostly repeats.", "note": "This is one small glass. Its step scatters from glass to glass by 0.6 to 1.2 V, depending on the layer, so only the mean of many is a prediction. A state's shares are of its weight inside VASP's PAW spheres, and another division would give other shares.", "zero_of_the_shifts": "The blank only adds HfO₂ to HfO₂, which should shift nothing, yet its vacuum step lies 0.26 ± 0.05 V from that of the stack with no layer, for an unknown cause. So the zero of these shifts is unsure by about that much, and those from the blank were mostly more negative than the measured ones.", "threshold_shift_of_all_cells_V": {"mean": -0.62, "standard_error": 0.065, "cells": 128, "mean_from_the_stack_with_no_layer": -0.355}, "r2SCAN": {"vacuum_step_hafnia_less_silica_eV": -0.134, "slab_gap_eV": 3.737, "highest_filled_state_shares": {"O": 0.92, "Si": 0.0, "Hf": 0.03, "Ac": 0.01, "Gd": 0.03}, "lowest_empty_state_shares": {"O": 0.38, "Si": 0.12, "Hf": 0.02, "Ac": 0.25, "Gd": 0.23}, "threshold_shift_V": -1.474, "largest_force_left_eV_per_angstrom": 0.088, "dopants": {"Ac": {"effective_coordination_number": 5.23, "oxygen_bond_angstrom": 2.504, "share_of_its_oxygens_on_Si": 0.37, "share_of_its_oxygens_on_Hf": 0.59}, "Gd": {"effective_coordination_number": 3.76, "oxygen_bond_angstrom": 2.213, "share_of_its_oxygens_on_Si": 0.5, "share_of_its_oxygens_on_Hf": 0.38}}, "Si_O_Si_bridges": 42, "oxygens_on_one_Si": 12, "O_O_bonds": 0}, "structure_from_the_learned_potentials": {"cell_angstrom": [10.5, 10.5, 30.0], "elements": "O O O Si O Si O Si O O O Si Si O Si O Si O O Si O O O Si Si O O O Si Si O Si O Si O Si O Si O Si O O Si O Si O O O O Si O O O O O O O O O O Si O Si O Si O O O O O Si O Hf Hf O Hf O O O O O O Hf O Hf Hf O Hf O Hf O O O O O Hf Hf Hf O O Hf O Hf O O O O Hf Hf O O O Hf O O O Hf O O Hf O O O Hf O O O O O O Hf O Hf O O O Hf O O Hf O O Hf O O O Ac O Ac Gd O O O O Ac O Ac O O O O Ac Gd Ac", "tags": "11101001101000111110100100000011100101010110010010110101001111001000111022211212212212111122111211121212112121212212112221222121211121221212122111111111111111111111", "positions_angstrom": [[2.634, 5.772, 10.102], [2.744, 1.358, 11.688], [4.675, 0.423, 10.076], [3.048, 6.274, 8.662], [5.75, 5.593, 9.938], [3.704, 4.766, 6.196], [3.866, 1.414, 7.707], [3.44, 0.043, 11.039], [3.985, 9.521, 12.178], [5.513, 8.206, 5.582], [6.602, 3.896, 12.108], [8.765, 9.824, 6.515], [5.03, 0.634, 8.524], [2.208, 0.648, 5.758], [3.716, 9.208, 13.748], [6.949, 9.097, 12.496], [5.6, 7.068, 9.184], [0.687, 7.916, 11.902], [8.895, 1.855, 9.953], [8.962, 6.721, 6.706], [3.988, 5.474, 15.642], [8.94, 5.704, 7.985], [10.147, 10.12, 5.67], [3.003, 6.725, 15.342], [7.987, 1.631, 8.501], [7.657, 6.452, 5.735], [0.04, 3.918, 9.143], [5.44, 9.821, 7.632], [5.764, 9.775, 6.025], [8.961, 4.293, 8.782], [2.382, 9.795, 10.084], [7.238, 7.944, 11.422], [1.004, 1.435, 9.274], [3.611, 1.467, 6.107], [2.461, 5.691, 5.594], [6.839, 5.062, 11.021], [8.666, 0.412, 7.704], [8.073, 9.839, 13.46], [1.766, 6.825, 7.84], [1.073, 10.297, 9.288], [6.324, 6.992, 7.779], [8.187, 4.552, 10.22], [1.481, 0.39, 14.902], [6.371, 1.542, 8.574], [6.106, 6.777, 6.174], [8.758, 7.932, 10.94], [8.414, 3.063, 7.852], [5.112, 5.533, 5.771], [9.452, 9.87, 12.586], [1.471, 6.856, 6.231], [6.248, 8.155, 10.176], [10.314, 9.775, 10.122], [4.819, 0.511, 5.43], [4.747, 9.885, 14.795], [8.879, 8.308, 7.111], [2.316, 3.874, 12.668], [3.632, 4.993, 7.817], [3.628, 3.132, 5.784], [2.895, 7.915, 16.416], [8.055, 8.918, 14.763], [10.019, 8.847, 11.421], [7.009, 6.406, 12.011], [1.202, 9.896, 6.177], [1.726, 8.403, 5.697], [1.791, 2.408, 12.495], [1.096, 9.805, 7.781], [4.09, 7.516, 8.86], [7.354, 10.024, 5.698], [4.197, 9.386, 18.8], [0.277, 2.529, 11.61], [10.487, 2.454, 9.961], [10.402, 6.494, 5.964], [4.07, 9.43, 24.136], [9.327, 9.425, 24.148], [5.217, 0.677, 24.57], [5.572, 7.685, 19.292], [4.131, 0.653, 20.561], [0.29, 2.425, 22.752], [5.709, 8.239, 17.031], [5.542, 5.929, 22.751], [5.213, 4.18, 24.565], [6.86, 7.65, 20.958], [4.066, 5.926, 24.135], [8.073, 2.425, 22.565], [4.09, 9.486, 16.782], [1.408, 0.677, 23.034], [9.304, 0.513, 20.09], [2.945, 6.102, 20.424], [1.409, 9.296, 18.85], [0.409, 4.125, 19.083], [0.293, 9.427, 22.753], [8.068, 5.929, 22.564], [6.889, 0.68, 20.959], [9.597, 8.301, 17.543], [4.234, 2.791, 18.983], [1.403, 7.676, 23.03], [0.34, 7.573, 19.024], [5.623, 0.675, 19.23], [9.396, 7.777, 20.402], [2.777, 0.682, 24.509], [2.785, 9.464, 20.397], [10.47, 7.671, 24.563], [7.756, 8.49, 16.697], [5.212, 7.677, 24.567], [3.728, 7.54, 13.948], [1.578, 7.664, 20.868], [8.031, 0.677, 24.527], [8.33, 5.892, 20.394], [4.067, 2.426, 24.138], [8.651, 4.094, 14.183], [2.816, 5.923, 22.546], [7.112, 6.39, 18.804], [1.404, 4.175, 23.031], [2.822, 9.438, 22.548], [5.06, 0.787, 17.203], [5.548, 9.43, 22.756], [8.36, 2.418, 20.339], [7.025, 4.22, 20.693], [2.773, 4.178, 24.504], [9.325, 2.423, 24.148], [0.288, 5.924, 22.748], [1.656, 6.0, 18.872], [8.027, 7.678, 24.521], [6.658, 4.178, 23.047], [10.47, 4.174, 24.566], [9.587, 4.183, 20.698], [2.82, 2.425, 22.547], [6.962, 2.135, 18.859], [2.774, 7.679, 24.499], [4.093, 7.803, 20.716], [8.174, 9.455, 20.551], [1.955, 4.171, 20.757], [9.322, 5.923, 24.147], [0.869, 4.034, 16.964], [8.027, 4.176, 24.521], [8.077, 9.435, 22.565], [2.828, 2.246, 20.406], [10.474, 0.674, 24.568], [6.052, 3.338, 15.905], [6.662, 0.678, 23.05], [9.657, 5.746, 18.634], [5.547, 2.427, 22.757], [6.657, 7.678, 23.048], [1.641, 2.352, 18.773], [2.188, 9.696, 14.031], [1.556, 6.242, 14.799], [9.959, 5.503, 15.858], [6.842, 9.425, 19.036], [2.971, 2.997, 16.79], [6.613, 1.216, 15.755], [0.015, 0.214, 15.426], [7.656, 0.92, 13.686], [2.482, 0.616, 16.21], [1.518, 1.773, 13.972], [6.316, 5.282, 14.527], [7.956, 0.037, 16.845], [6.074, 4.279, 18.299], [9.454, 2.768, 18.618], [1.643, 0.65, 20.934], [7.737, 6.459, 15.923], [4.466, 5.882, 19.115], [2.174, 6.198, 12.234], [8.463, 2.732, 12.64], [10.303, 0.541, 17.803]]}, "structure_after_r2SCAN": {"cell_angstrom": [10.5, 10.5, 30.0], "elements": "O O O Si O Si O Si O O O Si Si O Si O Si O O Si O O O Si Si O O O Si Si O Si O Si O Si O Si O Si O O Si O Si O O O O Si O O O O O O O O O O Si O Si O Si O O O O O Si O Hf Hf O Hf O O O O O O Hf O Hf Hf O Hf O Hf O O O O O Hf Hf Hf O O Hf O Hf O O O O Hf Hf O O O Hf O O O Hf O O Hf O O O Hf O O O O O O Hf O Hf O O O Hf O O Hf O O Hf O O O Ac O Ac Gd O O O O Ac O Ac O O O O Ac Gd Ac", "tags": "11101001101000111110100100000011100101010110010010110101001111001000111022211212212212111122111211121212112121212212112221222121211121221212122111111111111111111111", "positions_angstrom": [[2.625, 5.76, 10.086], [2.754, 1.384, 11.648], [4.678, 0.406, 10.067], [3.048, 6.274, 8.662], [5.755, 5.6, 9.923], [3.704, 4.766, 6.196], [3.866, 1.414, 7.707], [3.432, 0.05, 11.034], [3.938, 9.53, 12.183], [5.513, 8.206, 5.582], [6.584, 3.9, 12.078], [8.765, 9.824, 6.515], [5.03, 0.634, 8.524], [2.208, 0.648, 5.758], [3.616, 9.274, 13.758], [6.916, 9.13, 12.473], [5.598, 7.072, 9.188], [0.647, 7.961, 11.904], [8.902, 1.852, 9.934], [8.962, 6.721, 6.706], [3.905, 5.584, 15.736], [8.94, 5.704, 7.985], [10.147, 10.12, 5.67], [2.924, 6.819, 15.366], [7.987, 1.631, 8.501], [7.657, 6.452, 5.735], [0.04, 3.918, 9.143], [5.44, 9.821, 7.632], [5.764, 9.775, 6.025], [8.961, 4.293, 8.782], [2.385, 9.814, 10.057], [7.216, 7.976, 11.413], [0.998, 1.445, 9.234], [3.611, 1.467, 6.107], [2.461, 5.691, 5.594], [6.838, 5.071, 11.015], [8.666, 0.412, 7.704], [8.023, 9.883, 13.467], [1.766, 6.825, 7.84], [1.067, 10.311, 9.287], [6.324, 6.992, 7.779], [8.187, 4.57, 10.206], [1.328, 0.447, 14.826], [6.371, 1.542, 8.574], [6.106, 6.777, 6.174], [8.73, 7.971, 10.913], [8.414, 3.063, 7.852], [5.112, 5.533, 5.771], [9.398, 9.902, 12.575], [1.471, 6.856, 6.231], [6.232, 8.177, 10.157], [10.303, 9.806, 10.118], [4.819, 0.511, 5.43], [4.593, 10.039, 14.796], [8.879, 8.308, 7.111], [2.39, 3.899, 12.603], [3.632, 4.993, 7.817], [3.628, 3.132, 5.784], [2.714, 8.038, 16.39], [7.958, 8.956, 14.762], [9.978, 8.886, 11.421], [6.998, 6.428, 11.985], [1.202, 9.896, 6.177], [1.726, 8.403, 5.697], [1.818, 2.449, 12.449], [1.096, 9.805, 7.781], [4.09, 7.516, 8.86], [7.354, 10.024, 5.698], [3.939, 9.579, 18.778], [0.306, 2.553, 11.58], [10.49, 2.454, 9.951], [10.402, 6.494, 5.964], [3.84, 9.653, 24.057], [9.096, 9.648, 24.069], [4.986, 0.9, 24.491], [5.337, 7.909, 19.274], [3.884, 0.842, 20.522], [0.06, 2.648, 22.673], [5.479, 8.442, 17.025], [5.312, 6.152, 22.672], [4.982, 4.403, 24.486], [6.61, 7.892, 20.91], [3.836, 6.15, 24.056], [7.842, 2.648, 22.486], [3.839, 9.647, 16.805], [1.177, 0.9, 22.955], [9.042, 0.717, 19.996], [2.714, 6.321, 20.356], [1.168, 9.497, 18.799], [0.201, 4.306, 19.017], [0.063, 9.65, 22.674], [7.837, 6.152, 22.486], [6.642, 0.913, 20.9], [9.393, 8.449, 17.478], [4.075, 2.921, 18.966], [1.172, 7.899, 22.951], [0.111, 7.778, 18.994], [5.368, 0.954, 19.183], [9.135, 8.012, 20.327], [2.546, 0.905, 24.43], [2.538, 9.682, 20.342], [10.239, 7.895, 24.484], [7.53, 8.584, 16.7], [4.982, 7.901, 24.488], [3.689, 7.614, 13.984], [1.334, 7.879, 20.817], [7.8, 0.901, 24.448], [8.12, 6.096, 20.329], [3.837, 2.65, 24.059], [8.592, 4.234, 14.168], [2.585, 6.147, 22.468], [6.91, 6.658, 18.764], [1.173, 4.398, 22.952], [2.591, 9.661, 22.469], [4.781, 0.95, 17.176], [5.317, 9.653, 22.678], [8.135, 2.632, 20.255], [6.814, 4.454, 20.612], [2.542, 4.402, 24.425], [9.094, 2.646, 24.069], [0.057, 6.147, 22.669], [1.442, 6.24, 18.812], [7.797, 7.901, 24.442], [6.428, 4.401, 22.968], [10.239, 4.397, 24.487], [9.369, 4.386, 20.636], [2.59, 2.648, 22.468], [6.743, 2.355, 18.797], [2.543, 7.902, 24.42], [3.834, 8.024, 20.667], [7.912, 9.683, 20.479], [1.738, 4.38, 20.683], [9.091, 6.146, 24.068], [0.689, 4.232, 16.944], [7.796, 4.4, 24.442], [7.846, 9.658, 22.486], [2.611, 2.446, 20.345], [10.243, 0.897, 24.489], [5.827, 3.392, 15.793], [6.432, 0.902, 22.972], [9.462, 5.946, 18.616], [5.316, 2.65, 22.678], [6.427, 7.901, 22.969], [1.447, 2.541, 18.718], [2.074, 9.754, 13.98], [1.521, 6.299, 14.742], [9.838, 5.786, 15.859], [6.568, 9.662, 19.003], [2.798, 3.105, 16.722], [6.311, 1.247, 15.634], [-0.185, 0.348, 15.242], [7.571, 0.954, 13.647], [2.252, 0.659, 16.185], [1.504, 1.838, 13.918], [6.192, 5.331, 14.469], [7.716, 0.13, 16.782], [5.874, 4.526, 18.175], [9.251, 2.967, 18.567], [1.412, 0.872, 20.876], [7.504, 6.558, 15.956], [4.271, 6.092, 19.122], [2.155, 6.256, 12.246], [8.471, 2.769, 12.708], [10.076, 0.718, 17.697]]}, "run_times": ["melt and quench of 2 cells with the learned potential PET-MAD, 64 runs (164 atoms): 2,941 to 5,178 s each on 4 vCPUs (AMD EPYC, Intel Xeon).", "r²SCAN relaxation in VASP, 128 runs (164 atoms): 1,108 to 4,688 s each on 16 vCPUs (AMD EPYC, Intel Xeon).", "HSE06 single point in VASP, 4 runs (164 atoms): 1,620 to 2,258 s each on 16 vCPUs (AMD EPYC, Intel Xeon)."]}